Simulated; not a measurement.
{"subject": "A step of wet etching: the Si–O bond of SiH–O at a corner of the cage Si₄O₆, whose other corners bear H, attacked in water by water, helped by H₃PO₄, with 3 further water molecules", "context": "The cluster is a free molecule that stands for one site of hydrogen silsesquioxane, with no lattice to hold it. The etchant is met in hot phosphoric acid. Clusters and etchants are crossed systematically, so this needn't be a workable etch, and one step's rate isn't a film's etch rate.", "cluster_smiles": "O1[SiH]2O[SiH]3O[SiH]1O[SiH:1](O2)[O:2]3", "etchant_smiles": "[OH2:3].OP(O)(O)=O", "numbered_atoms": "1 is the centre, 2 leaves it, and 3 or an atom like it attacks. Protons on N, O, S and halogens are free to move, so the names are of the starting forms.", "total_charge": 0, "method": {"search": "A learned potential (OrbMol-v2), with a correction for the solvent that we fitted to DFT, searched at random for the complexes, intermediates and saddles, with protons passing directly or by way of the other molecules. It kept only paths on which the named etchant breaks the named bond, though a water may bind the centre too, and which leave the cluster's other bonds whole. So an attack by another of the molecules, on another bond or on a capping group may be faster. Most of that search ran on a quicker network that we taught to copy the potential, which then refined the lowest. All structures are closed shells, so no path by way of radicals, or of the solid's own electrons and holes, was searched.", "structures_and_vibrations": "B3LYP-D4 in PySCF, in a C-PCM continuum of water with SMD's radii (but at least 2 Å for metals), then converged the lowest candidates, followed each saddle downhill to both its ends by relaxations in short steps, and gave the vibrations, by differences of its forces. Its basis is def2-SVP on H to F, and def2-TZVP on heavier atoms without the main groups' f functions, with diffuse functions on N, chalcogens and halogens. Every structure, vibration and energy here is from DFT or beyond. ", "energies": "Final energies are single points by PySCF, in the def2-TZVPD basis with density fitting, in SMD's continuum of water at 25 °C, with SMD18's radii for Br and I and at least 2 Å for each metal. Elements past Kr have def2's scalar-relativistic core potentials, and there is no other relativity, no spin–orbit coupling and no counterpoise correction. The second continuum is C-PCM, with 1.2 times the van der Waals radii (1.32 Å for H, and at least 2.4 Å for metals) and no surface tensions. The values in a vacuum are on the same structures. There most ions with two or more negative charges don't bind their last electrons, which only the basis holds in. CCSD(T) is a composite estimate of its basis limit in a vacuum, with ωB97M-V's solvation energy added: Hartree–Fock in quadruple zeta, MP2's correlation extrapolated from triple and quadruple zeta (both by PySCF), and Psi4's DLPNO-CCSD(T) less its local MP2 in triple zeta, with its normal cut-offs, but for a tight one on pairs and looser ones on triples. The bases are jun-cc-pV(n+d)Z for H, B to F and Al to Cl, cc-pwCVnZ for the d block, and aug-cc-pwCVnZ less its highest diffuse shell for the heavier p block, with core potentials from Cu on. The d block's outer cores and the heavier p block's d shells are correlated, and other cores are frozen. On 14 small reactions of ours, the local approximation was 0.014 eV (0.6% of their mean size) from canonical CCSD(T) on average, and at most 0.04 eV (3%), and bound every complex a little too weakly.", "charges_and_bond_orders": "Charges, Wiberg's bond orders (both in intrinsic atomic orbitals) and frontier levels are ωB97M-V's in SMD. Atoms are numbered by their lines in that point's own structure, and angles are in degrees.", "free_energies": "A free energy adds to each method's energy the zero-point and thermal terms of a rigid rotor and harmonic oscillator, with Grimme's free-rotor entropy for soft modes, at 1 mol/L. Each state is the lowest arrangement that was found for it, with no symmetry number or entropy of conformers, so values are for one bond. Changes of conformer and of hydrogen bonds, the moves of protons away from an intermediate's centre or within the reactants' and products' complexes, and a metal's uptake of water are all taken to be fast.", "barriers_and_rates": "The barrier is the largest rise in free energy along the path, from the separate reactants, their complex, or any intermediate that is reached before that rise's top. B3LYP-D4, with estimated thermal terms, judges which minima off the path are so reached. But where such a minimum seemed deep enough to raise the barrier, and its way in lay within about 30 kJ/mol of that top, ωB97M-V at 25 °C settles it for all methods. Every method's barrier is along the path that is lowest by ωB97M-V, which needn't be its own lowest. Rates are Eyring's, with no tunnelling or recrossing. The continuum is that of pure water at 25 °C at every temperature, which is a rough stand-in for a hot or concentrated bath, and its own entropy is counted in the energy. Bringing molecules together costs a gas's entropy here, so a barrier from the separate reactants probably grows too fast with temperature, by roughly 15 kJ/mol in 100 K, and these rates give no reliable activation energy."}, "known_errors": "These calculations missed their check against measurements, in every method. On 31 measured rates of molecules in water, ωB97M-V's barriers are 13 kJ/mol (17%) off on average, which is over a hundredfold in rate. It orders 49 of 53 clearly different pairs of molecules' rates rightly, but its differences are about as far off as the measured ones are large. Against 19 etch rates of Si, Ge and their compounds, each taken as one site's barrier, it's 27 kJ/mol (30%) off, and orders only 16 of 21 clear pairs rightly, so it doesn't predict selectivities. Its 22 activation energies are 30 kJ/mol (51%) too low on average. No molecule tested an oxidation, fluoride's attack on Si, or any bond of Si or Ge but Si–O, and nothing tested HfO₂, ZrO₂, a low-k film or any III–V compound but AlN. For Si–O bonds, ωB97M-V's barriers are 13 kJ/mol (19%) too high on average for four methylsiloxanes with H₃O⁺ and OH⁻, but 30 (30%) too low against six etch rates of silica. Water's own path also runs in such a bath, so a barrier above water's doesn't mean that this etchant slows the step. In our own tests, three new searches in place of the one, with an earlier and less thorough way of following them up, moved 102 barriers by 4 kJ/mol (6%) on average, 13 of them by over 10, and by at most 26. Converging and vibrating the structures again in a triple-zeta basis on every atom moved 21 smaller cases' barriers by 1.2 kJ/mol (1.4%) on average, and by at most 4. The forces leave out the grid's response. Adding it, on a finer grid, moved 34 structures' free energies by 0.3 kJ/mol on average (0.4% of a typical barrier), and by at most 3.", "separate_reactants": {"about": "The zero of every level is the cluster alone at 1 mol/L, and the etchant together with its waters at 1 mol/L, each in the continuum.", "cluster": {"centre": "Si8", "centre's_charge": 1.65, "centre's_neighbours": [{"atoms": "Si8–O10", "group": "O(Si), which leaves", "length_ang": 1.66, "bond_order": 0.71, "charge": -1.01, "hydrogen_bonds_accepted": 0}, {"atoms": "Si8–O7", "group": "O(Si)", "length_ang": 1.66, "bond_order": 0.71, "charge": -1.01, "hydrogen_bonds_accepted": 0, "angle_from_the_leaving_atom": 105}, {"atoms": "Si8–O9", "group": "O(Si)", "length_ang": 1.66, "bond_order": 0.71, "charge": -1.01, "hydrogen_bonds_accepted": 0, "angle_from_the_leaving_atom": 105}, {"atoms": "Si8–H14", "group": "H", "length_ang": 1.455, "bond_order": 0.89, "charge": -0.14, "angle_from_the_leaving_atom": 114}], "highest_filled_eV": -12.012, "lowest_empty_eV": 0.923}, "etchant_with_its_waters": {"molecules": "H₃PO₄ + 4 H₂O", "highest_filled_eV": -11.133}}, "mechanism": "associative: the centre takes a new group, and the bond breaks afterwards", "lowest_path_found": [{"point": "the reactants' complex", "molecules": "Si₄H₄O₆ + H₃PO₄ + 4 H₂O", "free_energy_at_25_C_kJ_per_mol": {"ωB97M-V": 30.4, "PBE0-D3(BJ)": 28.7, "r²SCAN-D4": 28.0, "LC-ωPBE-D3(BJ)": 27.6, "ωB97M-V in C-PCM": 30.8}, "energy_without_thermal_terms_by_ωB97M-V_kJ_per_mol": -25.1, "centre": "Si8", "centre's_charge": 1.63, "centre's_neighbours": [{"atoms": "Si8–O10", "group": "O(Si), which leaves", "length_ang": 1.66, "bond_order": 0.7, "charge": -1.01, "hydrogen_bonds_accepted": 0}, {"atoms": "Si8–O7", "group": "O(Si)", "length_ang": 1.66, "bond_order": 0.7, "charge": -1.01, "hydrogen_bonds_accepted": 0, "angle_from_the_leaving_atom": 105}, {"atoms": "Si8–O9", "group": "O(Si)", "length_ang": 1.669, "bond_order": 0.7, "charge": -1.01, "hydrogen_bonds_accepted": 0, "angle_from_the_leaving_atom": 104}, {"atoms": "Si8–H23", "group": "H", "length_ang": 1.451, "bond_order": 0.89, "charge": -0.13, "angle_from_the_leaving_atom": 116}]}, {"point": "saddle 1", "what": "Between the two ends of its descents, Si8–O16 forms.", "unstable_mode_per_cm": "72i", "that_mode_mostly_changes": ["Si8–O16"], "free_energy_at_25_C_kJ_per_mol": {"ωB97M-V": 37.1, "PBE0-D3(BJ)": 34.9, "r²SCAN-D4": 34.5, "LC-ωPBE-D3(BJ)": 33.8, "ωB97M-V in C-PCM": 38.4}, "energy_without_thermal_terms_by_ωB97M-V_kJ_per_mol": -19.6, "centre": "Si8", "centre's_charge": 1.59, "centre's_neighbours": [{"atoms": "Si8–O10", "group": "O(Si), which leaves", "length_ang": 1.68, "bond_order": 0.66, "charge": -1.0, "hydrogen_bonds_accepted": 1}, {"atoms": "Si8–O7", "group": "O(Si)", "length_ang": 1.671, "bond_order": 0.69, "charge": -1.0, "hydrogen_bonds_accepted": 0, "angle_from_the_leaving_atom": 107}, {"atoms": "Si8–O9", "group": "O(Si)", "length_ang": 1.713, "bond_order": 0.63, "charge": -1.02, "hydrogen_bonds_accepted": 0, "angle_from_the_leaving_atom": 99}, {"atoms": "Si8–O16", "group": "O(P)", "length_ang": 2.274, "bond_order": 0.22, "charge": -0.99, "hydrogen_bonds_accepted": 1, "angle_from_the_leaving_atom": 85}, {"atoms": "Si8–H23", "group": "H", "length_ang": 1.45, "bond_order": 0.88, "charge": -0.14, "angle_from_the_leaving_atom": 122}]}, {"point": "intermediate 1", "what": "an adduct", "molecules": "Si₄H₇PO₁₀ + 4 H₂O", "free_energy_at_25_C_kJ_per_mol": {"ωB97M-V": 27.7, "PBE0-D3(BJ)": 21.5, "r²SCAN-D4": 21.4, "LC-ωPBE-D3(BJ)": 20.8, "ωB97M-V in C-PCM": 28.0}, "energy_without_thermal_terms_by_ωB97M-V_kJ_per_mol": -29.0, "centre": "Si8", "centre's_charge": 1.6, "centre's_neighbours": [{"atoms": "Si8–O10", "group": "O(Si), which leaves", "length_ang": 1.709, "bond_order": 0.63, "charge": -1.0, "hydrogen_bonds_accepted": 1}, {"atoms": "Si8–O7", "group": "O(Si)", "length_ang": 1.704, "bond_order": 0.63, "charge": -1.0, "hydrogen_bonds_accepted": 1, "angle_from_the_leaving_atom": 107}, {"atoms": "Si8–O9", "group": "O(Si)", "length_ang": 1.782, "bond_order": 0.55, "charge": -1.04, "hydrogen_bonds_accepted": 0, "angle_from_the_leaving_atom": 94}, {"atoms": "Si8–O16", "group": "O(P)", "length_ang": 1.858, "bond_order": 0.44, "charge": -0.97, "hydrogen_bonds_accepted": 0, "angle_from_the_leaving_atom": 90}, {"atoms": "Si8–H23", "group": "H", "length_ang": 1.464, "bond_order": 0.86, "charge": -0.18, "angle_from_the_leaving_atom": 126}]}, {"point": "saddle 2", "what": "Between the two ends of its descents, Si8–O17 forms.", "unstable_mode_per_cm": "60i", "that_mode_mostly_changes": ["Si8–O17"], "free_energy_at_25_C_kJ_per_mol": {"ωB97M-V": 54.4, "PBE0-D3(BJ)": 51.6, "r²SCAN-D4": 48.8, "LC-ωPBE-D3(BJ)": 49.0, "ωB97M-V in C-PCM": 63.2}, "energy_without_thermal_terms_by_ωB97M-V_kJ_per_mol": -4.6, "centre": "Si8", "centre's_charge": 1.58, "centre's_neighbours": [{"atoms": "Si8–O10", "group": "O(Si), which leaves", "length_ang": 1.716, "bond_order": 0.61, "charge": -1.0, "hydrogen_bonds_accepted": 1}, {"atoms": "Si8–O7", "group": "O(Si)", "length_ang": 1.743, "bond_order": 0.59, "charge": -0.99, "hydrogen_bonds_accepted": 1, "angle_from_the_leaving_atom": 102}, {"atoms": "Si8–O9", "group": "O(Si)", "length_ang": 1.776, "bond_order": 0.55, "charge": -1.03, "hydrogen_bonds_accepted": 0, "angle_from_the_leaving_atom": 96}, {"atoms": "Si8–O14", "group": "O(P)", "length_ang": 1.829, "bond_order": 0.47, "charge": -0.98, "hydrogen_bonds_accepted": 0, "angle_from_the_leaving_atom": 93}, {"atoms": "Si8–O17", "group": "OH₂", "length_ang": 2.926, "bond_order": 0.07, "charge": -0.8, "hydrogen_bonds_accepted": 0, "angle_from_the_leaving_atom": 174}, {"atoms": "Si8–H23", "group": "H", "length_ang": 1.466, "bond_order": 0.84, "charge": -0.2, "angle_from_the_leaving_atom": 113}]}, {"point": "intermediate 2", "what": "an adduct", "molecules": "Si₄H₉PO₁₁ + 3 H₂O", "free_energy_at_25_C_kJ_per_mol": {"ωB97M-V": 39.8, "PBE0-D3(BJ)": 38.3, "r²SCAN-D4": 32.5, "LC-ωPBE-D3(BJ)": 33.2, "ωB97M-V in C-PCM": 43.5}, "energy_without_thermal_terms_by_ωB97M-V_kJ_per_mol": -27.2, "centre": "Si8", "centre's_charge": 1.55, "centre's_neighbours": [{"atoms": "Si8–O10", "group": "O(Si), which leaves", "length_ang": 1.783, "bond_order": 0.54, "charge": -1.0, "hydrogen_bonds_accepted": 1}, {"atoms": "Si8–O7", "group": "O(Si)", "length_ang": 1.763, "bond_order": 0.55, "charge": -1.03, "hydrogen_bonds_accepted": 0, "angle_from_the_leaving_atom": 96}, {"atoms": "Si8–O9", "group": "O(Si)", "length_ang": 1.807, "bond_order": 0.51, "charge": -0.99, "hydrogen_bonds_accepted": 1, "angle_from_the_leaving_atom": 93}, {"atoms": "Si8–O16", "group": "O(P)", "length_ang": 1.881, "bond_order": 0.43, "charge": -0.97, "hydrogen_bonds_accepted": 0, "angle_from_the_leaving_atom": 91}, {"atoms": "Si8–O19", "group": "OH₂", "length_ang": 1.967, "bond_order": 0.36, "charge": -0.68, "hydrogen_bonds_accepted": 0, "angle_from_the_leaving_atom": 175}, {"atoms": "Si8–H23", "group": "H", "length_ang": 1.48, "bond_order": 0.8, "charge": -0.26, "angle_from_the_leaving_atom": 96}]}, {"point": "saddle 3", "what": "Between the two ends of its descents, Si8–O16 breaks.", "unstable_mode_per_cm": "37i", "that_mode_mostly_changes": ["Si8–O16"], "free_energy_at_25_C_kJ_per_mol": {"ωB97M-V": 55.3, "PBE0-D3(BJ)": 57.1, "r²SCAN-D4": 52.6, "LC-ωPBE-D3(BJ)": 54.2, "ωB97M-V in C-PCM": 58.1}, "energy_without_thermal_terms_by_ωB97M-V_kJ_per_mol": -9.0, "centre": "Si8", "centre's_charge": 1.58, "centre's_neighbours": [{"atoms": "Si8–O10", "group": "O(Si), which leaves", "length_ang": 1.776, "bond_order": 0.56, "charge": -1.01, "hydrogen_bonds_accepted": 1}, {"atoms": "Si8–O7", "group": "O(Si)", "length_ang": 1.687, "bond_order": 0.66, "charge": -1.02, "hydrogen_bonds_accepted": 0, "angle_from_the_leaving_atom": 99}, {"atoms": "Si8–O9", "group": "O(Si)", "length_ang": 1.729, "bond_order": 0.6, "charge": -0.99, "hydrogen_bonds_accepted": 1, "angle_from_the_leaving_atom": 92}, {"atoms": "Si8–O16", "group": "O(P)", "length_ang": 2.862, "bond_order": 0.07, "charge": -1.06, "hydrogen_bonds_accepted": 0, "angle_from_the_leaving_atom": 92}, {"atoms": "Si8–O19", "group": "OH₂", "length_ang": 1.923, "bond_order": 0.4, "charge": -0.69, "hydrogen_bonds_accepted": 0, "angle_from_the_leaving_atom": 168}, {"atoms": "Si8–H23", "group": "H", "length_ang": 1.462, "bond_order": 0.85, "charge": -0.19, "angle_from_the_leaving_atom": 92}]}, {"point": "intermediate 3", "what": "an adduct", "molecules": "Si₄H₆O₇ + H₃PO₄ + 3 H₂O", "free_energy_at_25_C_kJ_per_mol": {"ωB97M-V": 36.5, "PBE0-D3(BJ)": 36.2, "r²SCAN-D4": 35.1, "LC-ωPBE-D3(BJ)": 35.2, "ωB97M-V in C-PCM": 45.0}, "energy_without_thermal_terms_by_ωB97M-V_kJ_per_mol": -31.3, "centre": "Si8", "centre's_charge": 1.6, "centre's_neighbours": [{"atoms": "Si8–O10", "group": "O(Si), which leaves", "length_ang": 1.712, "bond_order": 0.62, "charge": -0.99, "hydrogen_bonds_accepted": 1}, {"atoms": "Si8–O7", "group": "O(Si)", "length_ang": 1.756, "bond_order": 0.58, "charge": -1.03, "hydrogen_bonds_accepted": 0, "angle_from_the_leaving_atom": 96}, {"atoms": "Si8–O9", "group": "O(Si)", "length_ang": 1.691, "bond_order": 0.66, "charge": -1.02, "hydrogen_bonds_accepted": 0, "angle_from_the_leaving_atom": 106}, {"atoms": "Si8–O18", "group": "OH₂", "length_ang": 1.916, "bond_order": 0.39, "charge": -0.7, "hydrogen_bonds_accepted": 0, "angle_from_the_leaving_atom": 91}, {"atoms": "Si8–H23", "group": "H", "length_ang": 1.467, "bond_order": 0.86, "charge": -0.18, "angle_from_the_leaving_atom": 122}], "imaginary_modes_counted_as_real_per_cm": ["57i"]}, {"point": "saddle 4", "what": "Between the two ends of its descents, Si8–O10 breaks, H26 moves from O12 to O10, H29 moves from O17 to O16 and H32 moves from O18 to O17.", "unstable_mode_per_cm": "654i", "that_mode_mostly_changes": ["O12–H26", "O10–H26"], "free_energy_at_25_C_kJ_per_mol": {"ωB97M-V": 52.6, "PBE0-D3(BJ)": 45.8, "r²SCAN-D4": 42.1, "LC-ωPBE-D3(BJ)": 43.7, "ωB97M-V in C-PCM": 55.6}, "energy_without_thermal_terms_by_ωB97M-V_kJ_per_mol": 5.6, "centre": "Si8", "centre's_charge": 1.6, "centre's_neighbours": [{"atoms": "Si8–O10", "group": "OH(Si), which leaves", "length_ang": 2.092, "bond_order": 0.31, "charge": -0.93, "hydrogen_bonds_accepted": 0}, {"atoms": "Si8–O7", "group": "O(Si)", "length_ang": 1.666, "bond_order": 0.69, "charge": -1.01, "hydrogen_bonds_accepted": 0, "angle_from_the_leaving_atom": 87}, {"atoms": "Si8–O9", "group": "O(Si)", "length_ang": 1.655, "bond_order": 0.71, "charge": -1.0, "hydrogen_bonds_accepted": 0, "angle_from_the_leaving_atom": 91}, {"atoms": "Si8–O18", "group": "OH₂", "length_ang": 1.79, "bond_order": 0.5, "charge": -0.72, "hydrogen_bonds_accepted": 0, "angle_from_the_leaving_atom": 172}, {"atoms": "Si8–H23", "group": "H", "length_ang": 1.455, "bond_order": 0.87, "charge": -0.16, "angle_from_the_leaving_atom": 81}], "other_changing_bonds": [{"atoms": "O10–H26", "length_ang": 1.193, "bond_order": 0.42}, {"atoms": "O12–H26", "length_ang": 1.217, "bond_order": 0.41}, {"atoms": "O17–H32", "length_ang": 1.523, "bond_order": 0.19}, {"atoms": "O18–H32", "length_ang": 1.034, "bond_order": 0.63}]}, {"point": "the products' complex", "molecules": "Si₄H₆O₇ + H₃PO₄ + 3 H₂O", "free_energy_at_25_C_kJ_per_mol": {"ωB97M-V": -51.3, "PBE0-D3(BJ)": -63.4, "r²SCAN-D4": -66.5, "LC-ωPBE-D3(BJ)": -53.6, "ωB97M-V in C-PCM": -51.9}, "energy_without_thermal_terms_by_ωB97M-V_kJ_per_mol": -114.8, "centre": "Si8", "centre's_charge": 1.68, "centre's_neighbours": [{"atoms": "Si8–O10", "group": "OH(Si), which leaves", "length_ang": 4.618, "bond_order": 0, "charge": -0.9, "hydrogen_bonds_accepted": 1}, {"atoms": "Si8–O7", "group": "O(Si)", "length_ang": 1.665, "bond_order": 0.68, "charge": -1.01, "hydrogen_bonds_accepted": 1}, {"atoms": "Si8–O9", "group": "O(Si)", "length_ang": 1.651, "bond_order": 0.71, "charge": -1.01, "hydrogen_bonds_accepted": 0}, {"atoms": "Si8–O18", "group": "OH", "length_ang": 1.622, "bond_order": 0.8, "charge": -0.9, "hydrogen_bonds_accepted": 1}, {"atoms": "Si8–H23", "group": "H", "length_ang": 1.462, "bond_order": 0.86, "charge": -0.18}]}], "barrier": {"at_25_C_kJ_per_mol": {"ωB97M-V": 55.3, "PBE0-D3(BJ)": 57.1, "r²SCAN-D4": 52.6, "LC-ωPBE-D3(BJ)": 54.2, "ωB97M-V in C-PCM": 63.2}, "range_over_the_methods_kJ_per_mol": 10.6, "that_range_as_percent_of_ωB97M-V's_barrier": 19, "by_ωB97M-V_it_runs": "from the separate reactants to saddle 3", "its_parts_by_ωB97M-V_kJ_per_mol": {"energy_in_a_vacuum": -10.9, "the_continuum": 1.9, "zero_point_energy": 7.7, "thermal_enthalpy": 0.4, "minus_T_times_entropy": 56.3}, "the_same_rise_by_the_structures'_B3LYP-D4_kJ_per_mol": 48.9}, "rates": [{"celsius": 25, "barrier_by_ωB97M-V_kJ_per_mol": 55.3, "log10_of_the_rate_per_second_with_1_mol_per_L_of_etchant": {"ωB97M-V": 3.1, "PBE0-D3(BJ)": 2.8, "r²SCAN-D4": 3.6, "LC-ωPBE-D3(BJ)": 3.3, "ωB97M-V in C-PCM": 1.7}, "log10_of_the_dilute_rate_constant_from_the_separate_reactants_by_ωB97M-V_L_per_mol_s": 3.1}, {"celsius": 80, "barrier_by_ωB97M-V_kJ_per_mol": 66.2, "log10_of_the_rate_per_second_with_1_mol_per_L_of_etchant": {"ωB97M-V": 3.1, "PBE0-D3(BJ)": 2.8, "r²SCAN-D4": 3.5, "LC-ωPBE-D3(BJ)": 3.2, "ωB97M-V in C-PCM": 1.9}}, {"celsius": 160, "barrier_by_ωB97M-V_kJ_per_mol": 82.0, "log10_of_the_rate_per_second_with_1_mol_per_L_of_etchant": {"ωB97M-V": 3.1, "PBE0-D3(BJ)": 2.8, "r²SCAN-D4": 3.4, "LC-ωPBE-D3(BJ)": 3.2, "ωB97M-V in C-PCM": 2.2}}], "another_path": {"mechanism": "associative: the centre takes a new group, and the bond breaks afterwards", "points": ["the reactants' complex", {"point": "saddle 5", "what": "Between the two ends of its descents, Si8–O18 forms and H27 moves from O18 to O14.", "unstable_mode_per_cm": "698i", "that_mode_mostly_changes": ["O18–H27", "O14–H27"], "free_energy_at_25_C_kJ_per_mol": {"ωB97M-V": 56.4, "PBE0-D3(BJ)": 47.2, "r²SCAN-D4": 41.8, "LC-ωPBE-D3(BJ)": 48.0, "ωB97M-V in C-PCM": 65.3}, "energy_without_thermal_terms_by_ωB97M-V_kJ_per_mol": 3.2, "centre": "Si8", "centre's_charge": 1.59, "centre's_neighbours": [{"atoms": "Si8–O10", "group": "O(Si), which leaves", "length_ang": 1.777, "bond_order": 0.56, "charge": -1.03, "hydrogen_bonds_accepted": 0}, {"atoms": "Si8–O7", "group": "O(Si)", "length_ang": 1.704, "bond_order": 0.63, "charge": -1.0, "hydrogen_bonds_accepted": 1, "angle_from_the_leaving_atom": 94}, {"atoms": "Si8–O9", "group": "O(Si)", "length_ang": 1.694, "bond_order": 0.65, "charge": -1.01, "hydrogen_bonds_accepted": 0, "angle_from_the_leaving_atom": 94}, {"atoms": "Si8–O18", "group": "OH", "length_ang": 1.906, "bond_order": 0.41, "charge": -0.75, "hydrogen_bonds_accepted": 2, "angle_from_the_leaving_atom": 176}, {"atoms": "Si8–H23", "group": "H", "length_ang": 1.468, "bond_order": 0.86, "charge": -0.18, "angle_from_the_leaving_atom": 91}], "other_changing_bonds": [{"atoms": "O14–H27", "length_ang": 1.186, "bond_order": 0.44}, {"atoms": "O18–H27", "length_ang": 1.233, "bond_order": 0.39}], "other_imaginary_modes_counted_as_real_per_cm": ["22i"]}, {"point": "intermediate 4", "what": "an adduct", "molecules": "Si₄H₅O₇⁻ + H₃PO₄ + H₃O⁺ + 2 H₂O", "free_energy_at_25_C_kJ_per_mol": {"ωB97M-V": 54.3, "PBE0-D3(BJ)": 43.8, "r²SCAN-D4": 40.1, "LC-ωPBE-D3(BJ)": 47.0, "ωB97M-V in C-PCM": 59.1}, "energy_without_thermal_terms_by_ωB97M-V_kJ_per_mol": -10.1, "centre": "Si8", "centre's_charge": 1.59, "centre's_neighbours": [{"atoms": "Si8–O10", "group": "O(Si), which leaves", "length_ang": 1.891, "bond_order": 0.45, "charge": -1.0, "hydrogen_bonds_accepted": 1}, {"atoms": "Si8–O7", "group": "O(Si)", "length_ang": 1.727, "bond_order": 0.6, "charge": -0.99, "hydrogen_bonds_accepted": 1, "angle_from_the_leaving_atom": 90}, {"atoms": "Si8–O9", "group": "O(Si)", "length_ang": 1.684, "bond_order": 0.68, "charge": -1.01, "hydrogen_bonds_accepted": 0, "angle_from_the_leaving_atom": 92}, {"atoms": "Si8–O17", "group": "OH", "length_ang": 1.765, "bond_order": 0.56, "charge": -0.84, "hydrogen_bonds_accepted": 1, "angle_from_the_leaving_atom": 171}, {"atoms": "Si8–H23", "group": "H", "length_ang": 1.469, "bond_order": 0.84, "charge": -0.19, "angle_from_the_leaving_atom": 84}]}, {"point": "saddle 6", "what": "Between the two ends of its descents, H29 moves from O16 to O17.", "unstable_mode_per_cm": "435i", "that_mode_mostly_changes": ["O17–H29", "O16–H29"], "free_energy_at_25_C_kJ_per_mol": {"ωB97M-V": 52.0, "PBE0-D3(BJ)": 39.9, "r²SCAN-D4": 35.4, "LC-ωPBE-D3(BJ)": 43.1, "ωB97M-V in C-PCM": 57.9}, "energy_without_thermal_terms_by_ωB97M-V_kJ_per_mol": -8.4, "note": "By ωB97M-V, with the thermal terms, it lies under a neighbouring minimum, and so is no barrier from that side.", "centre": "Si8", "centre's_charge": 1.59, "centre's_neighbours": [{"atoms": "Si8–O10", "group": "O(Si), which leaves", "length_ang": 1.86, "bond_order": 0.47, "charge": -1.0, "hydrogen_bonds_accepted": 1}, {"atoms": "Si8–O7", "group": "O(Si)", "length_ang": 1.722, "bond_order": 0.61, "charge": -0.99, "hydrogen_bonds_accepted": 1, "angle_from_the_leaving_atom": 91}, {"atoms": "Si8–O9", "group": "O(Si)", "length_ang": 1.682, "bond_order": 0.68, "charge": -1.01, "hydrogen_bonds_accepted": 0, "angle_from_the_leaving_atom": 93}, {"atoms": "Si8–O17", "group": "OH", "length_ang": 1.797, "bond_order": 0.52, "charge": -0.8, "hydrogen_bonds_accepted": 1, "angle_from_the_leaving_atom": 172}, {"atoms": "Si8–H23", "group": "H", "length_ang": 1.467, "bond_order": 0.85, "charge": -0.19, "angle_from_the_leaving_atom": 86}], "other_changing_bonds": [{"atoms": "O16–H29", "length_ang": 1.141, "bond_order": 0.49}, {"atoms": "O17–H29", "length_ang": 1.285, "bond_order": 0.35}]}, "intermediate 3", "saddle 4", "the products' complex"], "barrier_at_25_C_kJ_per_mol": {"ωB97M-V": 56.4, "PBE0-D3(BJ)": 47.2, "r²SCAN-D4": 42.1, "LC-ωPBE-D3(BJ)": 48.0, "ωB97M-V in C-PCM": 65.3}}, "net_reaction": {"about": "That bond's reaction with the neutral reagent, between separate molecules in the continuum with no explicit water, each at 1 mol/L but for water, which is pure. Against eight measured equilibria, ωB97M-V's net reactions are 28 kJ/mol (109%) too favourable for the four in which HF replaces a borate's OH, and 6 (47%) off on average for the rest.", "smiles": "O + O1[SiH]2O[SiH]3O[SiH]1O[SiH](O2)O3 >> O[SiH]1O[SiH]2O[SiH](O)O[SiH](O1)O2", "free_energy_at_25_C_kJ_per_mol": {"ωB97M-V": -52.2, "PBE0-D3(BJ)": -56.9, "r²SCAN-D4": -60.0, "LC-ωPBE-D3(BJ)": -52.0, "CCSD(T)": -54.7, "ωB97M-V in C-PCM": -52.6}, "energy_without_thermal_terms_by_ωB97M-V_kJ_per_mol": -73.0}, "other_saddles_or_held_points": {"about": "These are the structures' own B3LYP-D4 energies, with no thermal terms, above the reactants' complex. None is on the paths above.", "list": [{"between": ["intermediate 3", "an adduct"], "is_a_saddle": true, "energy_kJ_per_mol": 25.5, "changing_bonds_ang": ["Si–O 2.76"]}, {"between": ["the products' complex", "an adduct"], "is_a_saddle": true, "energy_kJ_per_mol": 26.1, "changing_bonds_ang": ["Si–O 1.95", "O–H 1.17", "O–H 1.24"]}, {"between": ["the reactants' complex", "intermediate 3"], "is_a_saddle": false, "energy_kJ_per_mol": 26.4, "changing_bonds_ang": ["Si–O 3.37"]}, {"between": ["the reactants' complex", "an adduct"], "is_a_saddle": true, "energy_kJ_per_mol": 35.0, "changing_bonds_ang": ["Si–O 2.39", "Si–O 2.06"]}]}, "starts_in_the_search": 9439, "series": ["SiR with three bridges to the cage Si₄O₆, in which what changes is the group R on the centre", "SiH–O at a corner of the cage Si₄O₆, whose other corners bear H with each etchant"], "structures_ang": {"the separate cluster": ["O 0.835 1.598 -0.453", "Si 1.429 0.643 0.768", "O 1.654 -0.845 0.067", "Si 0.364 -1.559 -0.695", "O -0.148 -0.433 -1.802", "Si -0.524 1.090 -1.259", "O -1.654 0.845 -0.068", "Si -1.269 -0.173 1.185", "O 0.147 0.434 1.801", "O -0.835 -1.598 0.452", "H 2.621 1.178 1.409", "H 0.667 -2.859 -1.274", "H -0.961 1.999 -2.308", "H -2.328 -0.318 2.174"], "the reactants' complex": ["O -2.865 -1.109 2.589", "Si -1.729 -1.748 3.618", "O -0.570 -0.564 3.746", "Si 0.136 -0.010 2.353", "O -1.154 0.500 1.421", "Si -2.368 -0.599 1.092", "O -1.589 -1.896 0.430", "Si -0.340 -2.603 1.265", "O -1.009 -2.960 2.752", "O 0.711 -1.363 1.600", "O 3.114 1.838 0.144", "O 0.906 0.532 -0.964", "P -0.202 1.457 -1.581", "O -0.569 2.463 -0.410", "O 0.454 2.380 -2.653", "O -1.368 0.713 -2.120", "O -1.379 -1.872 -2.946", "O 0.833 -1.957 -1.424", "O 2.575 3.597 -1.874", "H -2.274 -2.172 4.899", "H 1.132 1.029 2.562", "H -3.437 -0.052 0.274", "H 0.243 -3.782 0.654", "H 2.360 1.276 -0.136", "H 2.879 2.144 1.034", "H 0.887 -0.485 -1.174", "H -0.894 1.981 0.385", "H 1.295 2.895 -2.355", "H -1.432 -0.910 -2.722", "H -1.258 -1.904 -3.906", "H 0.074 -2.072 -2.058", "H 1.620 -2.292 -1.879", "H 2.372 4.483 -1.532", "H 2.845 3.062 -1.083"], "saddle 1": ["O -3.245 -0.633 2.127", "Si -3.856 0.597 1.184", "O -3.021 1.948 1.690", "Si -1.376 1.902 1.543", "O -0.911 0.550 2.401", "Si -1.618 -0.916 2.013", "O -1.297 -1.121 0.414", "Si -1.650 0.087 -0.686", "O -3.313 0.296 -0.330", "O -1.071 1.525 -0.036", "O 0.619 3.129 -1.565", "O 2.975 -0.523 -1.814", "P 1.881 -0.055 -0.800", "O 2.215 1.435 -0.481", "O 2.150 -0.855 0.513", "O 0.497 -0.252 -1.356", "O 1.854 0.223 2.819", "O 2.760 -2.917 -2.716", "O 0.074 -2.831 -2.351", "H -5.300 0.744 1.308", "H -0.705 3.116 1.985", "H -1.149 -2.006 2.856", "H -1.727 -0.137 -2.117", "H 0.718 4.041 -1.248", "H 1.784 -3.056 -2.597", "H 2.912 -1.489 -2.161", "H 1.634 2.144 -0.935", "H 2.020 -0.386 1.416", "H -0.170 2.774 -1.105", "H 2.328 1.066 2.895", "H 3.188 -3.563 -2.133", "H 0.904 0.453 2.863", "H 0.163 -1.924 -1.981", "H -0.264 -3.366 -1.616"], "intermediate 1": ["O -3.163 -0.876 1.686", "Si -3.755 0.432 0.830", "O -3.093 1.753 1.612", "Si -1.445 1.827 1.598", "O -0.947 0.397 2.307", "Si -1.520 -1.041 1.675", "O -1.043 -1.031 0.102", "Si -1.279 0.317 -0.913", "O -3.036 0.375 -0.620", "O -0.961 1.705 0.030", "O 0.903 3.501 -0.897", "O 2.834 -0.500 -2.011", "P 1.945 0.166 -0.930", "O 2.537 1.579 -0.685", "O 2.114 -0.684 0.359", "O 0.508 0.240 -1.415", "O 1.843 0.313 2.682", "O 2.237 -2.890 -2.556", "O 0.100 -3.341 -0.990", "H -5.214 0.471 0.829", "H -0.904 2.999 2.275", "H -1.043 -2.202 2.415", "H -1.528 0.297 -2.356", "H 0.101 2.993 -0.639", "H 1.442 -3.091 -1.988", "H 2.614 -1.494 -2.242", "H 1.904 2.390 -0.815", "H 2.000 -0.235 1.280", "H 0.750 3.789 -1.811", "H 2.215 1.207 2.757", "H 2.929 -3.504 -2.263", "H 0.874 0.426 2.768", "H -0.636 -3.774 -1.449", "H -0.282 -2.514 -0.622"], "saddle 2": ["O -2.090 0.083 -3.384", "Si -1.292 1.549 -3.329", "O 0.253 1.193 -3.854", "Si 1.088 0.088 -2.945", "O 0.123 -1.264 -2.933", "Si -1.443 -1.087 -2.411", "O -1.328 -0.445 -0.900", "Si -0.352 0.945 -0.508", "O -1.153 1.919 -1.759", "O 1.084 0.645 -1.398", "O -1.950 0.647 3.741", "O -1.209 -1.974 1.239", "P 0.152 -1.298 1.687", "O 0.256 0.047 0.964", "O 0.006 -1.036 3.229", "O 1.314 -2.223 1.482", "O -2.814 1.132 1.061", "O 3.469 0.757 -0.092", "O 3.636 -1.468 1.052", "H -1.935 2.553 -4.171", "H 2.428 -0.176 -3.454", "H -2.192 -2.338 -2.439", "H -0.256 2.141 0.334", "H -1.660 1.467 4.174", "H 2.645 -1.785 1.258", "H -1.508 -1.548 0.391", "H -2.651 0.292 4.313", "H -0.735 -0.399 3.475", "H -2.535 0.942 1.981", "H -3.081 0.273 0.703", "H 3.586 -0.516 0.601", "H 3.446 1.494 0.539", "H 4.108 -1.377 1.898", "H 2.588 0.766 -0.545"], "intermediate 2": ["O 1.663 2.644 -1.727", "Si 0.635 2.478 -0.440", "O 1.607 2.582 0.902", "Si 2.807 1.431 0.999", "O 3.703 1.653 -0.381", "Si 2.864 1.486 -1.813", "O 2.114 0.059 -1.744", "Si 1.056 -0.564 -0.479", "O 0.062 0.944 -0.461", "O 2.067 -0.017 0.884", "O 1.442 -0.993 3.362", "O -1.941 0.428 1.068", "P -1.402 -0.967 1.541", "O -1.061 -0.942 3.052", "O -2.561 -1.984 1.423", "O -0.183 -1.323 0.716", "O -3.815 -1.985 -0.774", "O -2.564 0.072 -2.105", "O -0.194 -1.125 -1.892", "H -0.425 3.482 -0.435", "H 3.610 1.584 2.210", "H 3.728 1.689 -2.972", "H 1.626 -1.927 -0.569", "H -1.268 0.804 0.411", "H -2.844 0.310 -3.004", "H 1.735 -0.678 2.467", "H -0.036 -0.935 3.255", "H -3.071 -2.000 0.514", "H 1.791 -0.348 3.998", "H -3.423 -1.256 -1.314", "H -2.602 0.897 -1.593", "H -3.648 -2.798 -1.276", "H -0.413 -2.070 -1.849", "H -1.061 -0.634 -1.977"], "saddle 3": ["O 2.574 2.279 -1.392", "Si 1.325 2.290 -0.306", "O 2.045 2.235 1.184", "Si 3.021 0.911 1.447", "O 4.184 1.015 0.263", "Si 3.648 1.010 -1.308", "O 2.733 -0.335 -1.471", "Si 1.382 -0.676 -0.519", "O 0.552 0.840 -0.479", "O 2.105 -0.394 1.079", "O 0.766 -1.124 3.398", "O -1.709 -0.579 2.904", "P -1.964 -0.606 1.358", "O -3.509 -0.872 1.298", "O -1.795 0.868 0.798", "O -1.093 -1.552 0.618", "O -1.910 0.310 -2.474", "O -4.255 -0.628 -1.224", "O 0.260 -1.021 -2.042", "H 0.428 3.427 -0.469", "H 3.590 0.896 2.790", "H 4.731 1.120 -2.277", "H 1.291 -2.114 -0.278", "H -0.740 -0.800 3.147", "H -4.586 -1.453 -1.616", "H 1.234 -0.974 2.542", "H -3.877 -0.802 0.363", "H -0.965 0.931 0.253", "H 0.896 -2.063 3.602", "H -2.718 -0.046 -2.038", "H -4.967 0.020 -1.361", "H -2.120 0.334 -3.420", "H 0.041 -1.958 -2.172", "H -0.596 -0.486 -2.199"], "intermediate 3": ["O 2.750 2.962 -2.096", "Si 1.919 2.830 -0.667", "O 2.543 1.469 0.060", "Si 2.523 0.043 -0.787", "O 3.283 0.385 -2.216", "Si 2.637 1.639 -3.106", "O 1.052 1.302 -3.230", "Si -0.024 1.016 -1.872", "O 0.375 2.443 -1.059", "O 0.927 -0.216 -1.159", "O -0.785 0.803 2.078", "O -0.178 -2.236 0.182", "P 0.486 -2.442 1.603", "O 1.525 -3.489 1.663", "O 1.084 -1.043 2.018", "O -0.725 -2.790 2.542", "O -2.713 -1.099 2.310", "O -1.360 0.798 -0.515", "O -3.116 -1.214 -0.413", "H 2.032 4.018 0.171", "H 3.134 -1.074 -0.084", "H 3.343 1.845 -4.367", "H -1.144 0.711 -2.769", "H -1.569 0.279 2.372", "H -1.101 0.890 0.445", "H 0.199 -1.490 -0.364", "H -0.741 1.598 2.631", "H 0.425 -0.284 2.073", "H -1.520 -2.169 2.483", "H -3.019 -1.157 1.373", "H -2.008 0.043 -0.575", "H -3.496 -1.215 2.869", "H -3.976 -1.101 -0.848", "H -2.762 -2.056 -0.746"], "saddle 4": ["O -1.702 -1.531 1.995", "Si -0.271 -2.176 2.535", "O 0.445 -0.954 3.390", "Si 0.655 0.505 2.639", "O -0.868 0.957 2.119", "Si -1.660 -0.117 1.126", "O -0.655 -0.424 -0.135", "Si 0.764 -1.293 -0.056", "O 0.651 -2.380 1.187", "O 1.477 0.169 1.260", "O -0.860 3.633 1.150", "O 1.936 1.995 -0.245", "P 1.179 2.295 -1.542", "O -0.325 2.637 -1.208", "O 1.836 3.630 -2.139", "O 1.225 1.280 -2.630", "O 0.437 -1.128 -3.514", "O 0.323 -2.456 -1.344", "O -1.919 -3.692 -1.011", "H -0.441 -3.397 3.309", "H 1.247 1.513 3.511", "H -2.975 0.359 0.723", "H 2.000 -0.950 -0.744", "H -1.692 4.131 1.185", "H -1.022 2.814 1.658", "H 1.706 1.077 0.521", "H -0.512 3.063 -0.311", "H 1.901 4.366 -1.507", "H 0.721 -0.221 -3.220", "H 1.120 -1.428 -4.133", "H -0.566 -2.948 -1.236", "H 0.361 -2.015 -2.279", "H -1.878 -4.252 -0.219", "H -2.639 -3.064 -0.834"], "saddle 5": ["O -2.105 -0.340 -0.311", "Si -2.771 -0.083 1.211", "O -3.884 1.117 0.982", "Si -3.285 2.545 0.354", "O -2.702 2.091 -1.145", "Si -1.478 0.983 -1.123", "O -0.319 1.582 -0.125", "Si -0.603 1.843 1.535", "O -1.554 0.558 2.094", "O -1.985 2.923 1.249", "O 2.748 0.734 -0.081", "O -0.570 -2.633 -0.466", "P 0.868 -2.187 0.054", "O 0.733 -1.588 1.456", "O 1.608 -3.555 0.242", "O 1.528 -1.282 -0.952", "O 2.267 -4.872 -1.903", "O 0.952 0.788 1.852", "O 1.911 2.788 -1.377", "H -3.338 -1.304 1.767", "H -4.314 3.575 0.253", "H -0.984 0.635 -2.448", "H 0.041 2.850 2.387", "H 2.534 1.533 -0.684", "H 2.302 -0.110 -0.509", "H -1.212 -1.885 -0.523", "H 0.834 -0.424 1.658", "H 1.858 -4.047 -0.609", "H 3.011 -4.458 -2.369", "H 1.544 -4.882 -2.551", "H 1.325 0.917 2.740", "H 1.006 2.600 -1.051", "H 1.859 2.710 -2.343", "H 2.177 0.879 0.738"], "intermediate 4": ["O -1.290 -2.243 2.610", "Si -2.160 -2.962 1.388", "O -1.086 -3.988 0.654", "Si 0.309 -3.285 0.083", "O 1.029 -2.619 1.435", "Si 0.132 -1.479 2.227", "O -0.277 -0.331 1.110", "Si -1.328 -0.648 -0.224", "O -2.468 -1.765 0.314", "O -0.158 -2.010 -0.819", "O 0.756 1.399 -3.128", "O 0.322 2.224 1.494", "P 0.217 3.084 0.179", "O 1.285 2.778 -0.815", "O 0.396 4.575 0.662", "O -1.230 2.948 -0.372", "O -2.332 0.763 0.119", "O 2.949 0.632 -0.352", "O 1.702 -0.746 -2.105", "H -3.356 -3.642 1.871", "H 1.183 -4.247 -0.581", "H 0.813 -0.914 3.385", "H -1.166 -0.113 -1.581", "H 0.885 1.975 -2.334", "H 1.267 0.050 -2.599", "H 0.113 1.249 1.384", "H 2.405 1.454 -0.428", "H -0.284 4.905 1.276", "H -1.738 2.040 -0.168", "H -2.728 0.802 1.004", "H -0.205 1.350 -3.250", "H 2.831 0.329 0.562", "H 0.962 -1.276 -1.643", "H 2.250 -0.288 -1.359"], "saddle 6": ["O -1.297 -2.240 2.610", "Si -2.173 -2.946 1.385", "O -1.107 -3.979 0.647", "Si 0.295 -3.288 0.082", "O 1.018 -2.633 1.434", "Si 0.132 -1.487 2.232", "O -0.265 -0.334 1.117", "Si -1.298 -0.656 -0.222", "O -2.466 -1.741 0.313", "O -0.162 -2.003 -0.816", "O 0.771 1.405 -3.129", "O 0.362 2.239 1.500", "P 0.206 3.073 0.165", "O 1.289 2.781 -0.823", "O 0.370 4.576 0.636", "O -1.227 2.881 -0.364", "O -2.321 0.777 0.140", "O 2.939 0.640 -0.352", "O 1.718 -0.737 -2.113", "H -3.377 -3.615 1.862", "H 1.160 -4.252 -0.592", "H 0.818 -0.933 3.393", "H -1.145 -0.080 -1.563", "H 0.898 1.982 -2.334", "H 1.279 0.060 -2.605", "H 0.148 1.268 1.406", "H 2.393 1.462 -0.435", "H -0.325 4.903 1.234", "H -1.776 1.910 -0.122", "H -2.714 0.818 1.027", "H -0.190 1.358 -3.255", "H 2.807 0.334 0.559", "H 0.981 -1.269 -1.658", "H 2.259 -0.276 -1.360"]}, "run_times": ["search by a learned potential (OrbMol-v2) plus a model of solvation (34 atoms): 980 s on 32 vCPUs (AMD EPYC).", "convergence of saddles, with the descents to their ends, by B3LYP-D4 in C-PCM water, in PySCF, 11 runs (34 atoms): 505 to 2,464 s each on 16 vCPUs (AMD EPYC).", "relaxation of the lowest candidates by B3LYP-D4 in C-PCM water, in PySCF, 7 runs (34 atoms): 217 to 1,652 s each on 16 vCPUs (AMD EPYC).", "vibrations by B3LYP-D4 in C-PCM water, in PySCF, 26 runs (34 atoms): 804 to 1,689 s each on 32 vCPUs (AMD EPYC, Intel Xeon).", "def2-TZVPD single points in PySCF, in four functionals in SMD water, and in ωB97M-V also in C-PCM and a vacuum, 18 runs (34 atoms): 702 to 1,212 s each on 16 vCPUs (AMD EPYC, Intel Xeon).", "search by a learned potential (OrbMol-v2) plus a model of solvation, 4 runs (14 to 20 atoms): 17 to 636 s each on 16 vCPUs (AMD EPYC, Intel Xeon).", "relaxation of the lowest candidates by B3LYP-D4 in C-PCM water, in PySCF, 4 runs (14 to 20 atoms): 33 to 245 s each on 8 vCPUs (AMD EPYC).", "vibrations by B3LYP-D4 in C-PCM water, in PySCF, 4 runs (14 to 20 atoms): 195 to 352 s each on 16 vCPUs (AMD EPYC, Intel Xeon).", "def2-TZVPD single points in PySCF, in four functionals in SMD water, and in ωB97M-V also in C-PCM and a vacuum, 5 runs (3 to 20 atoms): 18 to 500 s each on 4 vCPUs (AMD EPYC, Intel Xeon).", "search by a learned potential (OrbMol-v2) plus a model of solvation (3 atoms): 10 s on 4 vCPUs (AMD EPYC).", "relaxation of the lowest candidates by B3LYP-D4 in C-PCM water, in PySCF (3 atoms): 17 s on 4 vCPUs (AMD EPYC).", "vibrations by B3LYP-D4 in C-PCM water, in PySCF (3 atoms): 7 s on 4 vCPUs (AMD EPYC)."]}